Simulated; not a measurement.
{"formula": "Ti4CoGe", "space_group": "P4/mcc", "property": "Bader charges", "method": {"name": "r²SCAN, with Bader's analysis of the density", "program": "our DFT code", "known_error": "In our tests on over 100 crystals, our DFT code's and VASP's mean charges of an element differed by 0.01 e in the median, and by about 0.3 e at most, in perchlorates, where our DFT code's match a calculation with all the electrons."}, "notes": ["A Bader charge is not an oxidation state: in a salt it's usually smaller, and in an alloy it also counts how the atoms share the space.", "Our own script averages the atoms' charges, and gives any maximum of the density on a bond between two like atoms of a non-metal or metalloid to those atoms.", "Electrons between the atoms, as in an electride, count as an atom's unless the density has a maximum there.", "The remaining notes are on the crystal's structure and ground state.", "r²SCAN puts the magnetic metals Cr, Fe and Co too low in energy beside many of their compounds, so one that has been made can seem unstable, most of all where that element is among its competing phases."], "caution": "The crystal's structure or ground state is in some doubt; see the notes after the results.", "values": {"mean_charges_e": {"Ti": 0.9, "Co": -2.0, "Ge": -1.59}, "mean_basin_volumes_Å3": {"Ti": 13.3, "Co": 19.1, "Ge": 21.5}}, "structure": {"cell": {"a": 6.053, "c": 5.114}, "sites": [["Ti", "8m", 0.1496, 0.326, 0], ["Co", "2a", 0, 0, 0.25], ["Ge", "2c", 0.5, 0.5, 0.25]], "relaxed_in": "r²SCAN", "starting_structure": "a calculated one from the Alexandria database"}, "ground_state": {"method": "r²SCAN", "program": "our DFT code", "energy_above_hull_meV_per_atom": 105, "magnetic_order": "antiferromagnetic"}, "notes_on_the_results": {"notes": ["The remaining notes are on the crystal's structure and ground state.", "Only some starts reach its moments, and DFT often gives such a metal moments that the real one lacks, so this one's may not be real."]}, "run_times": {"this_property": ["Our DFT code, r²SCAN single point with Bader charges (12 atoms, 448 k-points, spin-polarised): 57 s on 16 vCPUs (Intel Xeon)."]}}